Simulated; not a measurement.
{"material": "rutile TiO₂ with 1 Zn for Ti and 1 O vacancy in 12 formula units, in the lowest arrangement found, stress-free", "wanted": "its energy against competing phases", "series": ["rutile TiO₂ with 1 M for Ti and 1 O vacancy in 12 formula units, in the lowest arrangement found, stress-free: M changes", "rutile TiO₂ with n times 1 Zn for Ti and 1 O vacancy, in the lowest arrangement found, stress-free: the share changes"], "method": "Plane-wave PAW DFT in VASP 6.6.1 (a patched build, r10), at 0 K and without spin, in a neutral periodic cell, Ti₁₁ZnO₂₃. It has a cutoff of 600 eV, mostly the GW potentials, a correction for Pulay stress, and 8 k-points, moved a quarter of a step off Γ. The learned potential PET-MAD relaxed all 8 distinct arrangements of the added and missing atoms. It then searched for distortions from 178 shaken starts, and PBEsol relaxed its lowest 2 minima and went on from the lowest. The arrangements had two searches, of which the second and longer favoured symmetric ones, and replaced the first only if PBEsol put it 3 meV per formula unit lower. Each functional relaxed the atoms and the lattice itself, and went on downhill wherever a vibration at Γ was unstable, alone or with a strain, whose stiffness was taken from the learned potential. So only distortions with this cell's period were tried. Each other phase has its own search and relaxations, in a cell and on a k-mesh of its own. The α-PbO₂-type cell had no test of its vibrations in DFT. HSE06's energies are for the r²SCAN+rVV10 structures, as PBEsol's on a fine k-mesh plus the hybrid's change from it on a coarse one.", "definitions": "A formula unit is that of the undoped host, TiO₂, with its share of any added or missing atoms. Energies have no zero-point or thermal part, and no surfaces. A cell's framework is the bonds of the cations on Ti's sites, up to 1.3 times each one's mean length. The cell counts as its phase while it keeps most of the ideal framework's bonds, gains few others, and keeps roughly its shape, so it may be tilted, distorted, or rebuilt around a dopant. Coordinations are Hoppe's effective ones.", "known_errors": ["Against measurements, where the first method is judged by marks that were set beforehand.", "The enthalpy from undoped rutile to anatase, brookite and α-PbO₂-type TiO₂, in r²SCAN+rVV10, PBEsol, the LDA and HSE06: 3 changes are off by 169%, 287%, 240% and 305% of their mean size (mark 50%); the sign is right in 0, 0, 0 and 0 of 3 (mark 100%). That misses.", "Every method here puts undoped anatase, brookite and α-PbO₂-type TiO₂ below rutile, though all three are measured to lie above it.", "In four cases, finer k-meshes moved these energies by up to 1.5 meV per formula unit (6% of that difference), and HSE06's by up to 4 meV (1% of that one).", "A doped cell is one arrangement, and not an average over them. So the arrangement, and the cell's shape, can decide the sign of a change, and of a trend with the share.", "The learned potential slightly favours polar forms. Of the first 135 cells that were searched again from another seed, two ended lower, by 1 and 4 meV per formula unit. "], "the anatase phase's energy over the rutile one's, in meV per formula unit": {"r²SCAN+rVV10": 9.3, "PBEsol": -46.2, "LDA": -9.2, "HSE06": -88.4, "methods_agree_on_the_sign": "no"}, "the α-PbO₂-type phase's energy over the rutile one's, in meV per formula unit": {"r²SCAN+rVV10": -4.3, "PBEsol": 3.0, "LDA": -4.2, "HSE06": 15.7, "methods_agree_on_the_sign": "no"}, "changes": {"from": "rutile TiO₂, stress-free", "the anatase phase's energy over the rutile one's, in meV per formula unit": {"r²SCAN+rVV10": 13.6, "PBEsol": 16.6, "LDA": 25.4, "HSE06": 2.9, "methods_agree_on_the_sign": "yes"}, "the α-PbO₂-type phase's energy over the rutile one's, in meV per formula unit": {"r²SCAN+rVV10": 22.3, "PBEsol": 25.4, "LDA": 24.3, "HSE06": 21.9, "methods_agree_on_the_sign": "yes"}}, "each_phase_in_r²SCAN+rVV10": {"rutile": {"space_group": "Pm", "a_b_c_A": [4.599, 4.599, 2.964], "volume_per_formula_unit_A3": 31.33, "mean_bond_A_and_coordination": {"Ti": [1.939, 5.6], "Zn": [1.989, 5.0]}, "framework's_bonds": {"ideal": 69, "lost": 0, "new": 0}, "largest_shift_from_an_ideal_site_A": 0.37, "HSE06_gap_eV": 3.61}, "anatase": {"space_group": "Cm", "a_b_c_A": [3.805, 3.726, 9.807], "volume_per_formula_unit_A3": 34.76, "mean_bond_A_and_coordination": {"Ti": [1.928, 5.6], "Zn": [1.985, 4.3]}, "framework's_bonds": {"ideal": 69, "lost": 1, "new": 0}, "largest_shift_from_an_ideal_site_A": 0.92, "HSE06_gap_eV": 4.08}, "α-PbO₂-type": {"space_group": "P1", "a_b_c_A": [4.527, 5.514, 4.917], "volume_per_formula_unit_A3": 30.69, "mean_bond_A_and_coordination": {"Ti": [1.93, 5.3], "Zn": [1.993, 5.0]}, "framework's_bonds": {"ideal": 69, "lost": 0, "new": 0}, "largest_shift_from_an_ideal_site_A": 0.28, "HSE06_gap_eV": 4.23}}, "run_times": ["a search with the learned potential PET-MAD, 3 runs (35 atoms): 161 to 221 s each on 16 vCPUs (AMD EPYC).", "a search with the learned potential PET-MAD, 3 runs (35 atoms): 187 to 264 s each on 32 vCPUs (AMD EPYC, Intel Xeon).", "PBEsol relaxation in VASP, 14 runs (35 atoms): 216 to 1,008 s each on 32 vCPUs (AMD EPYC, Intel Xeon).", "PBEsol forces on displaced atoms in VASP, 16 runs (35 atoms): 984 to 2,119 s each on 32 vCPUs (AMD EPYC, Intel Xeon).", "r²SCAN+rVV10 relaxation in VASP, 5 runs (35 atoms): 1,085 to 1,735 s each on 32 vCPUs (AMD EPYC, Intel Xeon).", "PBEsol permittivity and Born charges by perturbation theory in VASP, 3 runs (35 atoms): 945 to 3,207 s each on 32 vCPUs (AMD EPYC).", "r²SCAN+rVV10 forces on displaced atoms in VASP, 16 runs (35 atoms): 709 to 1,932 s each on 32 vCPUs (AMD EPYC, Intel Xeon).", "r²SCAN+rVV10 forces on a crystal that slides across the grid in VASP, 3 runs (35 atoms): 285 to 2,310 s each on 16 vCPUs (AMD EPYC).", "r²SCAN+rVV10 relaxation under constant forces in VASP, 6 runs (35 atoms): 953 to 2,017 s each on 32 vCPUs (AMD EPYC, Intel Xeon).", "r²SCAN+rVV10 levels on a fine mesh in VASP (35 atoms): 703 s on 32 vCPUs (AMD EPYC).", "PBEsol relaxation under constant forces in VASP, 2 runs (35 atoms): 929 to 1,047 s each on 32 vCPUs (AMD EPYC).", "PBEsol levels on a fine mesh in VASP, 4 runs (35 atoms): 222 to 570 s each on 32 vCPUs (AMD EPYC, Intel Xeon).", "LDA relaxation in VASP, 3 runs (35 atoms): 383 to 821 s each on 32 vCPUs (AMD EPYC, Intel Xeon).", "LDA forces on displaced atoms in VASP, 5 runs (35 atoms): 294 to 2,157 s each on 32 vCPUs (AMD EPYC, Intel Xeon).", "LDA permittivity and Born charges by perturbation theory in VASP (35 atoms): 1,012 s on 32 vCPUs (Intel Xeon).", "LDA relaxation under constant forces in VASP, 2 runs (35 atoms): 446 to 533 s each on 32 vCPUs (AMD EPYC, Intel Xeon).", "LDA levels on a fine mesh in VASP (35 atoms): 467 s on 32 vCPUs (AMD EPYC).", "HSE06 single point in VASP, 3 runs (35 atoms): 928 to 1,486 s each on 32 vCPUs (AMD EPYC, Intel Xeon).", "dielectric-dependent hybrid single point in VASP (35 atoms): 1,851 s on 32 vCPUs (AMD EPYC)."]}